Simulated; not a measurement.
{"formula": "C26H26S2", "space_group": "P-1", "property": "refractive index and optical absorption", "method": {"name": "r²SCAN+rVV10 by independent particles, moved to HSE06's gap, without excitons, local fields, phonons or spin–orbit coupling", "program": "dft", "known_error": "In our tests on three crystals of molecules or rare-gas atoms the refractive index was 6 to 9% too high, partly because their relaxed cells are denser than the measured ones."}, "notes": ["Local fields, which are strong in a molecule or a molecular ion, would lower the index most along its bonds, and can halve the birefringence.", "The onsets rest on HSE06's gap, which is too narrow in such crystals, and leave out excitons, which lower a real edge and so take back much of that error, or reverse it. In our two tests, that gap lay 0.3 and 0.4 eV above the measured edge of absorption.", "Coordinates of k are in the reciprocal axes of the conventional cell.", "The remaining notes are on the crystal's structure and ground state.", "In a crystal of molecules, the gap in r²SCAN+rVV10 was typically 35 to 45% narrower than by G₀W₀ in our tests."], "values": {"refractive_index_at_long_wavelengths": 1.92, "electronic_permittivity": 3.69, "refractive_index_at_589_nm": 2.03, "refractive_index_at_589_nm_by_polarisation": {"at 42° from a": 1.63, "at 45° from c": 2.02, "at 48° from a": 2.38}, "birefringence_at_long_wavelengths": 0.579, "birefringence_at_589_nm": 0.748, "abbe_number": 8.9, "onset_of_direct_absorption_at_1_per_μm_eV": 3.13, "onset_above_band_gap_eV": 0.01, "onset_of_direct_absorption_at_10_per_μm_eV": 3.15, "direct_absorption_at_589_nm_per_μm": 0, "efficiency_of_an_ideal_solar_cell_0.5_μm_thick_by_direct_absorption_percent": 3.2}, "structure": {"cell": {"a": 4.468, "b": 9.313, "c": 12.125, "alpha": 88.94, "beta": 80.04, "gamma": 78.37}, "sites": [["C", "2i", 0.005, 0.4248, 0.3985], ["C", "2i", 0.0604, 0.0507, 0.7967], ["C", "2i", 0.0188, 0.3221, 0.0599], ["C", "2i", 0.1355, 0.8009, 0.8889], ["C", "2i", 0.0903, 0.0759, 0.155], ["C", "2i", 0.1573, 0.8395, 0.2593], ["C", "2i", 0.1935, 0.4398, 0.5754], ["C", "2i", 0.1953, 0.3666, 0.4738], ["C", "2i", 0.2157, 0.8738, 0.3638], ["C", "2i", 0.3147, 0.7063, 0.2065], ["C", "2i", 0.408, 0.3568, 0.6403], ["C", "2i", 0.4317, 0.7767, 0.4127], ["C", "2i", 0.4715, 0.3911, 0.7443], ["H", "2i", 0.0082, 0.367, 0.3213], ["H", "2i", 0.1492, 0.5882, 0.9673], ["H", "2i", 0.138, 0.1042, 0.8631], ["H", "2i", 0.0961, 0.9768, 0.4052], ["H", "2i", 0.1327, 0.3681, 0.1199], ["H", "2i", 0.2454, 0.8452, 0.9512], ["H", "2i", 0.2681, 0.0061, 0.7358], ["H", "2i", 0.1908, 0.1199, 0.2203], ["H", "2i", 0.1961, 0.2831, -0.0132], ["H", "2i", 0.324, 0.7575, 0.8199], ["H", "2i", 0.2864, 0.0339, 0.0882], ["H", "2i", 0.2646, 0.6791, 0.1259], ["H", "2i", 0.3533, 0.4938, 0.7862], ["S", "2i", 0.4587, 0.1987, 0.4586]], "relaxed_in": "r²SCAN+rVV10", "starting_structure": "a measured one from the Crystallography Open Database"}, "ground_state": {"method": "r²SCAN+rVV10", "program": "dft", "energy_above_hull_meV_per_atom": 93, "magnetic_order": "none"}, "notes_on_the_results": {"notes": ["Every transition is moved up by 0.58 eV, which makes the least direct gap 3.13 eV, as in HSE06. That is also its band gap, to within 0.02 eV.", "The transition across r²SCAN+rVV10's least direct gap, at the zone-boundary point k = (0.5, 0, 0.5), is allowed: its Kane energy 2|p|²/m is 1.12 eV, as a mean over polarisations.", "Some polarisation reaches 1 per μm at 3.13 eV, and at 4.14 eV all of them do, a spread of 1.01 eV. The first polarisation lies at 39° from a and the last at 32° from b, 89° apart.", "Up to 10 eV, the mean ε₂, smoothed by 0.1 eV, has 5 peaks, of which the lowest in energy and the most prominent are 2.8 at 3.3 eV, 3.2 at 4.3 eV, 4.6 at 4.7 eV and 2.1 at 5.8 eV.", "Sunlight (AM1.5G) offers 1.3 mA/cm² above the band gap of 3.12 eV, of which a film 500 nm thick on a mirror, with no reflection at its front, absorbs 1.3. With only the radiative loss of a perfect absorber with that gap, a film's efficiency would be 3.2%."]}, "run_times": {"this_property": ["HSE06 single point with band energies (54 atoms, 20 k-points, bands at 6 k-points): 25 s on 32 vCPUs (Intel Xeon).", "r²SCAN+rVV10 single point with independent-particle optics (54 atoms, 42 k-points, 194 bands, k·p interpolation between the k-points): 19 s on 16 vCPUs (AMD EPYC).", "r²SCAN+rVV10 single point with independent-particle optics (54 atoms, 42 k-points, 1 k-point for the optics, 74 empty bands): 43 s on 16 vCPUs (Intel Xeon).", "Together these used 30 vCPU-minutes."]}}